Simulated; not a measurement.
{"formula": "LiV(SO4)2", "space_group": "P1", "property": "relaxed structure and formation energy", "method": {"name": "r²SCAN+U (U = 1 eV on V)", "program": "dft", "known_error": "On oxides and halides with a U in our tests, it missed measured formation enthalpies by 0.03 eV per atom and volumes by 1% on average. Its competing phases and elements may have used any of our builds. Put on one zero, their energies agreed within 0.13 meV per atom in nine of ten, but about one magnetic run in fifty ended in another state."}, "notes": ["A learned potential took the relaxation's first steps, and DFT finished it. No distortion of lower symmetry was looked for, except any that an order of spins or orbitals brings, so the crystal may be unstable against one.", "The hull is built from a list of measured and predicted phases of these elements, in the same method. Most of those were relaxed by a learned potential and then loosely by DFT, which in a few left the potential's cell as it was.", "The energies of the metals with a U, and of O₂, F₂ and Cl₂, each have a shift that is fitted to measured formation enthalpies.", "A label such as Li1 counts that element's sites, in the structure's order.", "The formation energy is relative to bcc Li, V's fitted energy, orthorhombic S₈ and O₂'s fitted energy.", "Our list of phases has no other structure of this formula, so none was compared.", "The relaxed crystal is itself among the listed phases, one from the Materials Project.", "In our tests on oxides, the gap in r²SCAN with a U missed measured ones by 0.5 eV on average, and was about as often too wide as too narrow.", "r²SCAN+U can choose the wrong magnetic order, or give one to a crystal that really has none."], "caution": "Some of these results are doubtful; see the notes after them.", "values": {"formation_energy_eV_per_atom": -1.923, "energy_above_hull_meV_per_atom": 16, "band_gap_eV": 1.42, "gap_is_direct": false, "least_direct_gap_eV": 1.45, "density_g_per_cm3": 2.78, "volume_Å3_per_atom": 12.44, "magnetic_order": "ferromagnetic", "kind_of_order_is_decided_in_this_method": true, "net_moment_μB_per_formula_unit": 2.0, "dimensions_of_bonding": 3, "is_polar": true, "nearest_neighbours_Å": {"S–O": 1.43, "Li–O": 1.9, "V–O": 1.94}, "neighbours": {"Li1": "6 O at 1.90 to 2.43 Å [LiO₆ octahedron, uneven bonds, angles 77 to 100°]", "Li2 and Li3": "4 O at 1.92 to 2.06 Å [LiO₄, with angles of 91 to 126°; more O from 2.65 Å]", "V1, V2 and V3": "6 O at 1.94 to 2.11 Å [VO₆ octahedron, angles 82 to 102°]", "S1, S2, S3, S4, S5 and S6": "4 O at 1.43 to 1.51 Å", "O1, O3 and O24": "1 S at 1.45 to 1.46 Å and 2 Li at 1.92 to 2.17 Å", "O2 and O16": "1 S at 1.43 to 1.44 Å and 1 Li at 1.90 to 2.00 Å", "O4, O5, O6, O7, O11, O12, O13, O15, O17, O18, O19, O20, O21 and O22": "1 S at 1.46 to 1.51 Å and 1 V at 1.94 to 2.02 Å (S–O–V 137 to 161°)", "O8, O10, O14 and O23": "1 S at 1.49 to 1.51 Å, 1 Li at 2.00 to 2.06 Å and 1 V at 2.06 to 2.11 Å", "O9": "1 S at 1.46 Å and 2 Li at 1.94 and 2.43 Å"}, "shortest_distances_of_other_pairs_Å": {"Li–Li": 2.79, "Li–V": 3.44}, "lowest_mixture_of_other_formulas": [{"formula": "V2(SO4)3", "space_group": "P2_1/c", "share_of_atoms": 0.708, "formation_energy_eV_per_atom": -1.86, "structure_is_from": "the Materials Project"}, {"formula": "Li2SO4", "space_group": "P2_1/c", "share_of_atoms": 0.292, "formation_energy_eV_per_atom": -2.128, "structure_is_from": "the Materials Project"}], "energy_above_that_mixture_meV_per_atom": 16}, "structure": {"cell": {"a": 8.29, "b": 8.285, "c": 8.891, "alpha": 90.56, "beta": 117.31, "gamma": 119.81}, "sites": [["Li", "1a", 0, 0, 0], ["Li", "1a", 0.1496, 0.7597, 0.1035], ["Li", "1a", 0.3795, 0.375, 0.1064], ["V", "1a", 0.0531, 0.5134, 0.5378], ["V", "1a", 0.6342, 0.3069, 0.9129], ["V", "1a", 0.6303, 0.8104, 0.4118], ["S", "1a", 0.1248, 0.4153, 0.2145], ["S", "1a", 0.137, 0.2038, 0.7246], ["S", "1a", 0.5426, 0.9052, 0.7125], ["S", "1a", 0.5629, 0.1262, 0.2201], ["S", "1a", 0.8261, 0.6877, 0.2176], ["S", "1a", 0.8416, 0.6194, 0.7236], ["O", "1a", 0.0167, 0.8, 0.8727], ["O", "1a", 0.0479, 0.2153, 0.1561], ["O", "1a", 0.1155, 0.2075, 0.8783], ["O", "1a", 0.1587, 0.4705, 0.3887], ["O", "1a", 0.1984, 0.3928, 0.6878], ["O", "1a", 0.3089, 0.1703, 0.758], ["O", "1a", 0.3231, 0.7795, 0.6885], ["O", "1a", 0.3434, 0.5473, 0.2314], ["O", "1a", 0.3955, 0.1624, 0.1829], ["O", "1a", 0.4772, 0.9205, 0.2244], ["O", "1a", 0.5114, 0.8682, 0.5315], ["O", "1a", 0.6171, 0.1488, 0.0807], ["O", "1a", 0.6233, 0.1129, 0.7677], ["O", "1a", 0.6383, 0.4966, 0.0707], ["O", "1a", 0.6802, 0.4833, 0.7686], ["O", "1a", 0.6919, 0.8621, 0.836], ["O", "1a", 0.7165, 0.6516, 0.5595], ["O", "1a", 0.7221, 0.7769, 0.2457], ["O", "1a", 0.7648, 0.2549, 0.3952], ["O", "1a", 0.9309, 0.0456, 0.5653], ["O", "1a", 0.9386, 0.5247, 0.6912], ["O", "1a", 0.9318, 0.6427, 0.3794], ["O", "1a", 0.9771, 0.4668, 0.082], ["O", "1a", 0.9811, 0.8135, 0.1696]], "relaxed_in": "r²SCAN+U (U = 1 eV on V)", "before_relaxation": {"source": "a calculated one from the Materials Project", "space_group": "P1", "cell": {"a": 8.394, "b": 8.41, "c": 9.002, "alpha": 90.32, "beta": 117.38, "gamma": 119.83}, "sites": [["Li", "1a", 0, 0, 0], ["Li", "1a", 0.1391, 0.7484, 0.0911], ["Li", "1a", 0.3699, 0.3764, 0.0916], ["V", "1a", 0.0443, 0.5119, 0.5294], ["V", "1a", 0.6253, 0.3024, 0.903], ["V", "1a", 0.6252, 0.8095, 0.4033], ["S", "1a", 0.1165, 0.4106, 0.2082], ["S", "1a", 0.1263, 0.204, 0.7131], ["S", "1a", 0.5373, 0.9029, 0.7109], ["S", "1a", 0.5483, 0.1249, 0.2087], ["S", "1a", 0.8227, 0.6864, 0.2117], ["S", "1a", 0.8317, 0.6159, 0.7126], ["O", "1a", 0.0057, 0.7929, 0.8621], ["O", "1a", 0.0441, 0.2128, 0.1579], ["O", "1a", 0.0985, 0.2021, 0.863], ["O", "1a", 0.1463, 0.4712, 0.3774], ["O", "1a", 0.1915, 0.3956, 0.684], ["O", "1a", 0.2988, 0.1723, 0.7486], ["O", "1a", 0.3179, 0.7783, 0.6832], ["O", "1a", 0.334, 0.542, 0.2246], ["O", "1a", 0.3787, 0.1584, 0.1666], ["O", "1a", 0.4675, 0.9238, 0.2237], ["O", "1a", 0.5137, 0.8602, 0.5353], ["O", "1a", 0.5983, 0.1373, 0.068], ["O", "1a", 0.6095, 0.1085, 0.7538], ["O", "1a", 0.6384, 0.4931, 0.07], ["O", "1a", 0.6675, 0.4787, 0.7529], ["O", "1a", 0.6886, 0.8695, 0.8448], ["O", "1a", 0.7128, 0.6519, 0.5497], ["O", "1a", 0.7139, 0.7723, 0.2338], ["O", "1a", 0.7485, 0.2596, 0.3792], ["O", "1a", 0.9246, 0.0522, 0.5504], ["O", "1a", 0.9255, 0.5197, 0.6791], ["O", "1a", 0.935, 0.6535, 0.3782], ["O", "1a", 0.9671, 0.4568, 0.0703], ["O", "1a", 0.9746, 0.8081, 0.1606]]}}, "notes_on_the_results": {"notes": ["Through its 6 O, Li1 shares edges with 2 Li, and corners with 6 S. Through their 4 O, Li2 and Li3 each share an edge with 1 Li, and corners with 2 V and 4 S. Through its 6 O, V1 shares corners with 6 S. Through their 6 O, V2 and V3 each share corners with 2 Li and 6 S. Through their 4 O, S1, S4 and S5 each share corners with 3 Li and 3 V. Through their 4 O, S2 and S6 each share corners with 2 Li and 3 V. Through its 4 O, S3 shares corners with 1 Li and 3 V.", "Without a learned potential's first steps, DFT ends in a similar structure, which isn't clearly lower.", "Occupations of the d shells' natural orbitals, out of 1 for each spin, with U = 1 eV on V: V1, majority 0.99, 0.98, 0.22, 0.20, 0.13 and minority 0.19, 0.18, 0.09, 0.07 × 2; V2, majority 0.99 × 2, 0.22, 0.20, 0.15 and minority 0.19, 0.18, 0.10, 0.06 × 2; V3, majority 0.99 × 2, 0.23, 0.19, 0.14 and minority 0.19, 0.17, 0.10, 0.07, 0.06.", "The electrons with a U may settle in several states, and this is the lowest that a search found in this cell.", "The band gap is indirect, from the zone-boundary point k = (0, 0, 0.5) to the zone-boundary point k = (0.5, 0, 0). Both edges of the gap belong to the majority spin. The least direct gap within one spin lies at a point near k = (0.21, −0.14, 0.21). Here k is in the reciprocal axes of the conventional cell."]}, "run_times": {"relaxation_and_ground_state": ["The learned potential PET-OMat, first guess at the structure, which DFT may not use (36 atoms): 21 s on 4 vCPUs (AMD EPYC).", "r²SCAN+U single point, 89 runs: from 8 s (36 atoms, 3×3×3 k-mesh, light settings) to 11 min (36 atoms, 192 k-points, spin-polarised) on 16 vCPUs, summing to 1.8 h.", "r²SCAN+U search for the lowest filling of the orbitals, 4 runs (36 atoms, 8 k-points, spin-polarised, light settings): 72 s to 11 min each on 4 vCPUs (Intel Xeon), summing to 25 min.", "r²SCAN+U relaxation, 3 runs (36 atoms, 3×3×3 k-mesh, spin-polarised): from 2.1 min (9 steps) to 4.4 min (15 steps) on 16 vCPUs (Intel Xeon), summing to 8.7 min.", "r²SCAN+U single point with band energies, 2 runs (36 atoms, 120 k-points, spin-polarised): 3.3 min (bands at 66 k-points) and 4.7 min (bands at 121 k-points) on 16 vCPUs (Intel Xeon).", "Together these used 35 vCPU-hours."]}}